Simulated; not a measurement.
{"subject": "A step of wet etching: the Ga–O bond of Ga(OH)₂(H₂O)–OGa(OH)₂(H₂O), attacked in water by two HF, with 3 further water molecules", "context": "The cluster is a free molecule that stands for one site of Ga₂O₃, with no lattice to hold it. A metal starts with at most four neighbours here, fewer than it has in many solids, and so may react far more easily than its film. Its levels include its uptake of water, which is taken to be fast, so they aren't like for like with a nonmetal's. It can take up only the case's own few waters, which it shares with any second metal, so it may still have too few. The etchant is met in concentrated HF. Clusters and etchants are crossed systematically, so this needn't be a workable etch, and one step's rate isn't a film's etch rate.", "cluster_smiles": "[OH][Ga]([OH])(<-[OH2])[O:2][Ga:1]([OH])([OH])<-[OH2]", "etchant_smiles": "[FH:3].F", "numbered_atoms": "1 is the centre, 2 leaves it, and 3 or an atom like it attacks. Protons on N, O, S and halogens are free to move, so the names are of the starting forms.", "total_charge": 0, "method": {"search": "A learned potential (OrbMol-v2), with a correction for the solvent that we fitted to DFT, searched at random for the complexes, intermediates and saddles, with protons passing directly or by way of the other molecules. It kept only paths on which the named etchant breaks the named bond, though a water may bind the centre too, and which leave the cluster's other bonds whole. So an attack by another of the molecules, on another bond or on a capping group may be faster. It also left out structures with a further bridge to a metal, which can be much lower. Most of that search ran on a quicker network that we taught to copy the potential, which then refined the lowest. A second search tried more of the waters on each metal, and other ways of sharing them and their protons, at the minima and saddles of the likelier paths, and a third did so again at those that then seemed to decide the barrier. DFT converged those that seemed clearly lower, and ωB97M-V chose among them. B3LYP-D4 binds each of a metal's ligands about 10 kJ/mol more weakly than ωB97M-V. That, and its liking for H₃O⁺, were then allowed for in choosing those forms, the paths and the side wells. All structures are closed shells, so no path by way of radicals, or of the solid's own electrons and holes, was searched.", "structures_and_vibrations": "B3LYP-D4 in PySCF, in a C-PCM continuum of water with SMD's radii (but at least 2 Å for metals), then converged the lowest candidates, followed each saddle downhill to both its ends by relaxations in short steps, and gave the vibrations, by differences of its forces. Its basis is def2-SVP on H to F, and def2-TZVP on heavier atoms without the main groups' f functions, with diffuse functions on N, chalcogens and halogens. Every structure, vibration and energy here is from DFT or beyond. ", "energies": "Final energies are single points by PySCF, in the def2-TZVPD basis with density fitting, in SMD's continuum of water at 25 °C, with SMD18's radii for Br and I and at least 2 Å for each metal. Elements past Kr have def2's scalar-relativistic core potentials, and there is no other relativity, no spin–orbit coupling and no counterpoise correction. The second continuum is C-PCM, with 1.2 times the van der Waals radii (1.32 Å for H, and at least 2.4 Å for metals) and no surface tensions. The values in a vacuum are on the same structures. There most ions with two or more negative charges don't bind their last electrons, which only the basis holds in. CCSD(T) is a composite estimate of its basis limit in a vacuum, with ωB97M-V's solvation energy added: Hartree–Fock in quadruple zeta, MP2's correlation extrapolated from triple and quadruple zeta (both by PySCF), and Psi4's DLPNO-CCSD(T) less its local MP2 in triple zeta, with its normal cut-offs, but for a tight one on pairs and looser ones on triples. The bases are jun-cc-pV(n+d)Z for H, B to F and Al to Cl, cc-pwCVnZ for the d block, and aug-cc-pwCVnZ less its highest diffuse shell for the heavier p block, with core potentials from Cu on. The d block's outer cores and the heavier p block's d shells are correlated, and other cores are frozen. On 14 small reactions of ours, the local approximation was 0.014 eV (0.6% of their mean size) from canonical CCSD(T) on average, and at most 0.04 eV (3%), and bound every complex a little too weakly.", "charges_and_bond_orders": "Charges, Wiberg's bond orders (both in intrinsic atomic orbitals) and frontier levels are ωB97M-V's in SMD. Atoms are numbered by their lines in that point's own structure, and angles are in degrees.", "free_energies": "A free energy adds to each method's energy the zero-point and thermal terms of a rigid rotor and harmonic oscillator, with Grimme's free-rotor entropy for soft modes, at 1 mol/L. Each state is the lowest arrangement that was found for it, with no symmetry number or entropy of conformers, so values are for one bond. Changes of conformer and of hydrogen bonds, the moves of protons away from an intermediate's centre or within the reactants' and products' complexes, and a metal's uptake of water are all taken to be fast.", "barriers_and_rates": "The barrier is the largest rise in free energy along the path, from the separate reactants, their complex, or any intermediate that is reached before that rise's top. B3LYP-D4, with estimated thermal terms, judges which minima off the path are so reached. But where such a minimum seemed deep enough to raise the barrier, and its way in lay within about 30 kJ/mol of that top, ωB97M-V at 25 °C settles it for all methods. Every method's barrier is along the path that is lowest by ωB97M-V, which needn't be its own lowest. Rates are Eyring's, with no tunnelling or recrossing. The continuum is that of pure water at 25 °C at every temperature, which is a rough stand-in for a hot or concentrated bath, and its own entropy is counted in the energy. Bringing molecules together costs a gas's entropy here, so a barrier from the separate reactants probably grows too fast with temperature, by roughly 15 kJ/mol in 100 K, and these rates give no reliable activation energy."}, "known_errors": "These calculations missed their check against measurements, in every method. On 31 measured rates of molecules in water, ωB97M-V's barriers are 13 kJ/mol (17%) off on average, which is over a hundredfold in rate. It orders 49 of 53 clearly different pairs of molecules' rates rightly, but its differences are about as far off as the measured ones are large. Against 19 etch rates of Si, Ge and their compounds, each taken as one site's barrier, it's 27 kJ/mol (30%) off, and orders only 16 of 21 clear pairs rightly, so it doesn't predict selectivities. Its 22 activation energies are 30 kJ/mol (51%) too low on average. No molecule tested an oxidation, fluoride's attack on Si, or any bond of Si or Ge but Si–O, and nothing tested HfO₂, ZrO₂, a low-k film or any III–V compound but AlN. For metals, ωB97M-V's barriers are 15 kJ/mol (29%) too low on average for eight exchanges on dissolved Al and Ga. Against nine etch rates of metals' oxides they are 44 (54%) too low, and order only 8 of 14 clear pairs rightly. In our own tests, three new searches in place of the one, with an earlier and less thorough way of following them up, moved 102 barriers by 4 kJ/mol (6%) on average, 13 of them by over 10, and by at most 26. Converging and vibrating the structures again in a triple-zeta basis on every atom moved 21 smaller cases' barriers by 1.2 kJ/mol (1.4%) on average, and by at most 4. The forces leave out the grid's response. Adding it, on a finer grid, moved 34 structures' free energies by 0.3 kJ/mol on average (0.4% of a typical barrier), and by at most 3.", "separate_reactants": {"about": "The zero of every level is the cluster alone at 1 mol/L, and the etchant together with its waters at 1 mol/L, each in the continuum. That leaves out the coming together of HF and HF from a dilute bath, whose free energy is +4 kJ/mol by ωB97M-V at 1 mol/L, from three waters round each. The cluster's form has OH(Ga) and OH(Ga)(Ga) in place of the named form's O(Ga)(Ga) and OH₂(Ga), since none was found that is clearly lower by ωB97M-V. Its metal has taken up no more water there, so the other levels include any that it then binds.", "cluster": {"centre": "Ga6", "centre's_charge": 1.41, "centre's_neighbours": [{"atoms": "Ga6–O5", "group": "OH(Ga), which leaves", "length_ang": 1.939, "bond_order": 0.45, "charge": -0.82, "hydrogen_bonds_accepted": 0}, {"atoms": "Ga6–O7", "group": "OH", "length_ang": 1.832, "bond_order": 0.71, "charge": -0.93, "hydrogen_bonds_accepted": 0, "angle_from_the_leaving_atom": 109}, {"atoms": "Ga6–O8", "group": "OH", "length_ang": 1.834, "bond_order": 0.71, "charge": -0.94, "hydrogen_bonds_accepted": 0, "angle_from_the_leaving_atom": 111}, {"atoms": "Ga6–O9", "group": "OH", "length_ang": 1.877, "bond_order": 0.58, "charge": -0.85, "hydrogen_bonds_accepted": 1, "angle_from_the_leaving_atom": 97}], "highest_filled_eV": -10.924, "lowest_empty_eV": 0.273}, "etchant_with_its_waters": {"molecules": "2 HF + 3 H₂O", "highest_filled_eV": -11.835}}, "mechanism": "binding first: the metal takes a new group, beside its waters or in place of one, and the bond breaks afterwards", "lowest_path_found": [{"point": "the reactants' complex", "molecules": "Ga₂H₁₄O₉²⁺ + 2 F⁻ + H₂O", "free_energy_at_25_C_kJ_per_mol": {"ωB97M-V": -27.8, "PBE0-D3(BJ)": -19.1, "r²SCAN-D4": -39.3, "LC-ωPBE-D3(BJ)": -20.7, "ωB97M-V in C-PCM": -36.2}, "energy_without_thermal_terms_by_ωB97M-V_kJ_per_mol": -122.9, "centre": "Ga6", "centre's_charge": 1.34, "centre's_neighbours": [{"atoms": "Ga6–O5", "group": "OH(Ga), which leaves", "length_ang": 1.964, "bond_order": 0.45, "charge": -0.82, "hydrogen_bonds_accepted": 0}, {"atoms": "Ga6–O7", "group": "OH₂", "length_ang": 1.999, "bond_order": 0.42, "charge": -0.72, "hydrogen_bonds_accepted": 0, "angle_from_the_leaving_atom": 89}, {"atoms": "Ga6–O8", "group": "OH₂", "length_ang": 2.007, "bond_order": 0.41, "charge": -0.71, "hydrogen_bonds_accepted": 0, "angle_from_the_leaving_atom": 95}, {"atoms": "Ga6–O9", "group": "OH₂", "length_ang": 2.007, "bond_order": 0.42, "charge": -0.71, "hydrogen_bonds_accepted": 0, "angle_from_the_leaving_atom": 91}, {"atoms": "Ga6–O12", "group": "OH₂", "length_ang": 2.019, "bond_order": 0.4, "charge": -0.7, "hydrogen_bonds_accepted": 0, "angle_from_the_leaving_atom": 176}, {"atoms": "Ga6–O13", "group": "OH₂", "length_ang": 2.031, "bond_order": 0.39, "charge": -0.71, "hydrogen_bonds_accepted": 0, "angle_from_the_leaving_atom": 92}]}, {"point": "saddle 1", "what": "Between the two ends of its descents, Ga6–F10 forms.", "unstable_mode_per_cm": "99i", "that_mode_mostly_changes": ["Ga6–F10"], "free_energy_at_25_C_kJ_per_mol": {"ωB97M-V": -11.7, "PBE0-D3(BJ)": 1.1, "r²SCAN-D4": -25.3, "LC-ωPBE-D3(BJ)": -2.8, "ωB97M-V in C-PCM": -16.3}, "energy_without_thermal_terms_by_ωB97M-V_kJ_per_mol": -103.9, "centre": "Ga6", "centre's_charge": 1.35, "centre's_neighbours": [{"atoms": "Ga6–O5", "group": "OH(Ga), which leaves", "length_ang": 1.931, "bond_order": 0.46, "charge": -0.81, "hydrogen_bonds_accepted": 0}, {"atoms": "Ga6–O7", "group": "OH", "length_ang": 1.873, "bond_order": 0.58, "charge": -0.88, "hydrogen_bonds_accepted": 1, "angle_from_the_leaving_atom": 106}, {"atoms": "Ga6–O8", "group": "OH", "length_ang": 1.839, "bond_order": 0.71, "charge": -0.94, "hydrogen_bonds_accepted": 0, "angle_from_the_leaving_atom": 115}, {"atoms": "Ga6–O9", "group": "OH", "length_ang": 1.88, "bond_order": 0.6, "charge": -0.9, "hydrogen_bonds_accepted": 1, "angle_from_the_leaving_atom": 100}, {"atoms": "Ga6–F10", "group": "F", "length_ang": 2.525, "bond_order": 0.15, "charge": -0.67, "hydrogen_bonds_accepted": 1, "angle_from_the_leaving_atom": 79}]}, {"point": "intermediate 1", "what": "an intermediate with the bond whole, and a new group other than water on the metal", "molecules": "Ga₂H₁₂O₈F⁺ + F⁻ + 2 H₂O", "free_energy_at_25_C_kJ_per_mol": {"ωB97M-V": -54.6, "PBE0-D3(BJ)": -41.9, "r²SCAN-D4": -63.9, "LC-ωPBE-D3(BJ)": -43.3, "ωB97M-V in C-PCM": -68.6}, "energy_without_thermal_terms_by_ωB97M-V_kJ_per_mol": -153.7, "centre": "Ga6", "centre's_charge": 1.36, "centre's_neighbours": [{"atoms": "Ga6–O5", "group": "OH(Ga), which leaves", "length_ang": 1.95, "bond_order": 0.45, "charge": -0.84, "hydrogen_bonds_accepted": 0}, {"atoms": "Ga6–O7", "group": "OH₂", "length_ang": 2.029, "bond_order": 0.38, "charge": -0.7, "hydrogen_bonds_accepted": 0, "angle_from_the_leaving_atom": 92}, {"atoms": "Ga6–O8", "group": "OH₂", "length_ang": 2.036, "bond_order": 0.37, "charge": -0.7, "hydrogen_bonds_accepted": 0, "angle_from_the_leaving_atom": 87}, {"atoms": "Ga6–O9", "group": "OH₂", "length_ang": 2.043, "bond_order": 0.38, "charge": -0.72, "hydrogen_bonds_accepted": 0, "angle_from_the_leaving_atom": 89}, {"atoms": "Ga6–F10", "group": "F", "length_ang": 1.855, "bond_order": 0.53, "charge": -0.66, "hydrogen_bonds_accepted": 0, "angle_from_the_leaving_atom": 179}, {"atoms": "Ga6–O13", "group": "OH₂", "length_ang": 2.041, "bond_order": 0.37, "charge": -0.7, "hydrogen_bonds_accepted": 0, "angle_from_the_leaving_atom": 89}]}, {"point": "saddle 2", "what": "Between the two ends of its descents, Ga6–F11 forms.", "unstable_mode_per_cm": "52i", "that_mode_mostly_changes": ["Ga6–F11"], "free_energy_at_25_C_kJ_per_mol": {"ωB97M-V": -35.4, "PBE0-D3(BJ)": -14.3, "r²SCAN-D4": -39.3, "LC-ωPBE-D3(BJ)": -19.2, "ωB97M-V in C-PCM": -40.0}, "energy_without_thermal_terms_by_ωB97M-V_kJ_per_mol": -131.4, "centre": "Ga6", "centre's_charge": 1.39, "centre's_neighbours": [{"atoms": "Ga6–O5", "group": "OH(Ga), which leaves", "length_ang": 1.891, "bond_order": 0.5, "charge": -0.81, "hydrogen_bonds_accepted": 0}, {"atoms": "Ga6–O8", "group": "OH", "length_ang": 1.854, "bond_order": 0.62, "charge": -0.89, "hydrogen_bonds_accepted": 1, "angle_from_the_leaving_atom": 105}, {"atoms": "Ga6–F10", "group": "F", "length_ang": 1.852, "bond_order": 0.52, "charge": -0.62, "hydrogen_bonds_accepted": 1, "angle_from_the_leaving_atom": 100}, {"atoms": "Ga6–F11", "group": "F", "length_ang": 2.89, "bond_order": 0.07, "charge": -0.68, "hydrogen_bonds_accepted": 3, "angle_from_the_leaving_atom": 76}, {"atoms": "Ga6–O13", "group": "OH", "length_ang": 1.825, "bond_order": 0.73, "charge": -0.94, "hydrogen_bonds_accepted": 0, "angle_from_the_leaving_atom": 115}]}, {"point": "intermediate 2", "what": "an intermediate with the bond whole, and a new group other than water on the metal", "molecules": "Ga₂H₁₀O₇F₂ + 3 H₂O", "free_energy_at_25_C_kJ_per_mol": {"ωB97M-V": -71.9, "PBE0-D3(BJ)": -55.4, "r²SCAN-D4": -74.3, "LC-ωPBE-D3(BJ)": -58.1, "ωB97M-V in C-PCM": -88.6}, "energy_without_thermal_terms_by_ωB97M-V_kJ_per_mol": -165.6, "centre": "Ga6", "centre's_charge": 1.37, "centre's_neighbours": [{"atoms": "Ga6–O5", "group": "OH(Ga), which leaves", "length_ang": 1.986, "bond_order": 0.4, "charge": -0.82, "hydrogen_bonds_accepted": 0}, {"atoms": "Ga6–O7", "group": "OH₂", "length_ang": 2.063, "bond_order": 0.35, "charge": -0.69, "hydrogen_bonds_accepted": 0, "angle_from_the_leaving_atom": 87}, {"atoms": "Ga6–O8", "group": "OH₂", "length_ang": 2.056, "bond_order": 0.35, "charge": -0.7, "hydrogen_bonds_accepted": 0, "angle_from_the_leaving_atom": 91}, {"atoms": "Ga6–O9", "group": "OH₂", "length_ang": 2.029, "bond_order": 0.38, "charge": -0.73, "hydrogen_bonds_accepted": 0, "angle_from_the_leaving_atom": 90}, {"atoms": "Ga6–F10", "group": "F", "length_ang": 1.867, "bond_order": 0.51, "charge": -0.67, "hydrogen_bonds_accepted": 0, "angle_from_the_leaving_atom": 176}, {"atoms": "Ga6–F11", "group": "F", "length_ang": 1.877, "bond_order": 0.5, "charge": -0.68, "hydrogen_bonds_accepted": 0, "angle_from_the_leaving_atom": 87}]}, {"point": "saddle 3", "what": "Between the two ends of its descents, Ga6–O5 breaks.", "unstable_mode_per_cm": "85i", "that_mode_mostly_changes": ["O5–Ga6"], "free_energy_at_25_C_kJ_per_mol": {"ωB97M-V": -33.4, "PBE0-D3(BJ)": -15.9, "r²SCAN-D4": -41.5, "LC-ωPBE-D3(BJ)": -16.8, "ωB97M-V in C-PCM": -44.7}, "energy_without_thermal_terms_by_ωB97M-V_kJ_per_mol": -129.9, "centre": "Ga6", "centre's_charge": 1.4, "centre's_neighbours": [{"atoms": "Ga6–O5", "group": "OH(Ga), which leaves", "length_ang": 3.097, "bond_order": 0.06, "charge": -0.86, "hydrogen_bonds_accepted": 1}, {"atoms": "Ga6–O7", "group": "OH", "length_ang": 1.872, "bond_order": 0.6, "charge": -0.88, "hydrogen_bonds_accepted": 1, "angle_from_the_leaving_atom": 77}, {"atoms": "Ga6–O9", "group": "OH₂", "length_ang": 2.034, "bond_order": 0.38, "charge": -0.71, "hydrogen_bonds_accepted": 0, "angle_from_the_leaving_atom": 90}, {"atoms": "Ga6–F10", "group": "F", "length_ang": 1.835, "bond_order": 0.55, "charge": -0.65, "hydrogen_bonds_accepted": 0, "angle_from_the_leaving_atom": 170}, {"atoms": "Ga6–F11", "group": "F", "length_ang": 1.864, "bond_order": 0.5, "charge": -0.61, "hydrogen_bonds_accepted": 1, "angle_from_the_leaving_atom": 67}, {"atoms": "Ga6–O14", "group": "OH₂", "length_ang": 2.044, "bond_order": 0.37, "charge": -0.7, "hydrogen_bonds_accepted": 0, "angle_from_the_leaving_atom": 81}]}, {"point": "the products' complex", "molecules": "GaH₈O₄F₂⁺ + GaH₄O₄⁻ + 2 H₂O", "free_energy_at_25_C_kJ_per_mol": {"ωB97M-V": -50.2, "PBE0-D3(BJ)": -35.0, "r²SCAN-D4": -55.4, "LC-ωPBE-D3(BJ)": -34.8, "ωB97M-V in C-PCM": -59.8}, "energy_without_thermal_terms_by_ωB97M-V_kJ_per_mol": -150.1, "centre": "Ga6", "centre's_charge": 1.37, "centre's_neighbours": [{"atoms": "Ga6–O5", "group": "OH(Ga), which leaves", "length_ang": 3.929, "bond_order": 0, "charge": -0.84, "hydrogen_bonds_accepted": 2}, {"atoms": "Ga6–O7", "group": "OH₂", "length_ang": 2.094, "bond_order": 0.32, "charge": -0.68, "hydrogen_bonds_accepted": 0}, {"atoms": "Ga6–O8", "group": "OH₂", "length_ang": 2.026, "bond_order": 0.39, "charge": -0.71, "hydrogen_bonds_accepted": 0}, {"atoms": "Ga6–O9", "group": "OH₂", "length_ang": 2.015, "bond_order": 0.39, "charge": -0.72, "hydrogen_bonds_accepted": 0}, {"atoms": "Ga6–F10", "group": "F", "length_ang": 1.859, "bond_order": 0.52, "charge": -0.67, "hydrogen_bonds_accepted": 0}, {"atoms": "Ga6–F11", "group": "F", "length_ang": 1.859, "bond_order": 0.51, "charge": -0.67, "hydrogen_bonds_accepted": 0}, {"atoms": "Ga6–O12", "group": "OH₂", "length_ang": 2.078, "bond_order": 0.35, "charge": -0.72, "hydrogen_bonds_accepted": 0}]}], "barrier": {"at_25_C_kJ_per_mol": {"ωB97M-V": 38.5, "PBE0-D3(BJ)": 39.5, "r²SCAN-D4": 32.8, "LC-ωPBE-D3(BJ)": 41.3, "ωB97M-V in C-PCM": 43.9}, "range_over_the_methods_kJ_per_mol": 11.1, "that_range_as_percent_of_ωB97M-V's_barrier": 29, "by_ωB97M-V_it_runs": "from intermediate 2 to saddle 3", "its_parts_by_ωB97M-V_kJ_per_mol": {"energy_in_a_vacuum": 9.8, "the_continuum": 25.9, "zero_point_energy": -0.5, "thermal_enthalpy": -3.1, "minus_T_times_entropy": 6.5}, "the_same_rise_by_the_structures'_B3LYP-D4_kJ_per_mol": 43.1}, "rates": [{"celsius": 25, "barrier_by_ωB97M-V_kJ_per_mol": 38.5, "log10_of_the_rate_per_second_with_1_mol_per_L_of_etchant_with_its_parts_together": {"ωB97M-V": 6.0, "PBE0-D3(BJ)": 5.9, "r²SCAN-D4": 7.0, "LC-ωPBE-D3(BJ)": 5.6, "ωB97M-V in C-PCM": 5.1}}, {"celsius": 80, "barrier_by_ωB97M-V_kJ_per_mol": 39.7, "log10_of_the_rate_per_second_with_1_mol_per_L_of_etchant_with_its_parts_together": {"ωB97M-V": 7.0, "PBE0-D3(BJ)": 6.8, "r²SCAN-D4": 7.8, "LC-ωPBE-D3(BJ)": 6.6, "ωB97M-V in C-PCM": 6.2}}], "net_reaction": {"about": "That bond's reaction with the neutral reagent, between separate molecules in the continuum with no explicit water, each at 1 mol/L but for water, which is pure. The form of [OH][Ga]([OH])(<-[OH2])[O][Ga]([OH])([OH])<-[OH2] that is used has OH(Ga) and OH(Ga)(Ga) in place of the named form's O(Ga)(Ga) and OH₂(Ga), since none was found that is clearly lower by ωB97M-V. Against eight measured equilibria, ωB97M-V's net reactions are 28 kJ/mol (109%) too favourable for the four in which HF replaces a borate's OH, and 6 (47%) off on average for the rest. Against the NBS tables (Wagman et al., J. Phys. Chem. Ref. Data 11, Suppl. 2, 1982), ωB97M-V in SMD hydrates a lone HF 14 kJ/mol (43%) too weakly, and a water 4 kJ/mol (16%) too strongly, which by itself makes the side with HF too high.", "smiles": "F + [OH][Ga]([OH])(<-[OH2])[O][Ga]([OH])([OH])<-[OH2] >> [OH][Ga]([OH])(<-[OH2])[F] + [OH][Ga]([OH])([OH])<-[OH2]", "free_energy_at_25_C_kJ_per_mol": {"ωB97M-V": -4.4, "PBE0-D3(BJ)": 2.7, "r²SCAN-D4": 0.9, "LC-ωPBE-D3(BJ)": -1.1, "CCSD(T)": -4.4, "ωB97M-V in C-PCM": 6.8}, "energy_without_thermal_terms_by_ωB97M-V_kJ_per_mol": 10.5}, "other_saddles_or_held_points": {"about": "These are the structures' own B3LYP-D4 energies, with no thermal terms, above the reactants' complex. None is on the paths above.", "list": [{"between": ["the products' complex", "intermediate 1"], "is_a_saddle": true, "energy_kJ_per_mol": 17.9, "changing_bonds_ang": ["O–Ga 3.04"]}, {"between": ["the products' complex", "an intermediate with the bond whole, and a new group other than water on the metal"], "is_a_saddle": true, "energy_kJ_per_mol": 28.4, "changing_bonds_ang": ["O–Ga 3.05"]}, {"between": ["intermediate 2", "an intermediate with the bond whole, and a new group other than water on the metal"], "is_a_saddle": true, "energy_kJ_per_mol": 29.2, "changing_bonds_ang": ["O–Ga 2.17", "O–H 1.17", "O–H 1.26"]}, {"between": ["intermediate 2", "an intermediate with the bond whole, and a new group other than water on the metal"], "is_a_saddle": true, "energy_kJ_per_mol": 32.0, "changing_bonds_ang": ["O–H 1.05", "Ga–F 2.71", "F–H 1.38"]}, {"between": ["intermediate 1", "an intermediate with the bond whole, and a new group other than water on the metal"], "is_a_saddle": true, "energy_kJ_per_mol": 33.9, "changing_bonds_ang": ["O–H 1.41", "O–H 1.46", "O–H 1.08", "O–H 1.17", "O–H 1.25", "O–H 1.05"]}, {"between": ["the reactants' complex", "an intermediate with the bond whole, and a new group other than water on the metal"], "is_a_saddle": true, "energy_kJ_per_mol": 57.5, "changing_bonds_ang": ["O–H 1.31", "Ga–F 2.60", "F–H 1.06"]}]}, "starts_in_the_search": 9415, "series": ["M(OH)₂(H₂O)–OM(OH)₂(H₂O), in which what changes is the element M", "Ga(OH)₂(H₂O) bound to a metal through O, in which what changes is the group that leaves", "Ga(OH)₂(H₂O)–OGa(OH)₂(H₂O) with each etchant"], "structures_ang": {"the separate cluster": ["O 1.829 2.489 -0.461", "Ga 1.471 0.730 -0.141", "O 2.714 -0.422 0.533", "O 0.746 0.030 -1.801", "O -0.100 0.501 0.913", "Ga -1.628 -0.670 0.683", "O -3.132 0.210 1.251", "O -1.444 -2.190 1.691", "O -1.469 -0.899 -1.173", "H 2.620 2.787 0.013", "H 3.601 -0.238 0.189", "H -0.212 -0.399 -1.641", "H 0.670 0.684 -2.516", "H -3.333 0.975 0.692", "H -0.655 -2.691 1.438", "H -0.054 0.915 1.790", "H -1.624 -1.813 -1.457"], "the reactants' complex": ["O 1.727 -2.315 -0.086", "Ga 1.425 -1.640 1.624", "O 2.665 -1.912 2.941", "O -0.310 -2.071 2.134", "O 1.162 0.225 1.236", "Ga -0.086 0.889 -0.128", "O 0.791 -0.308 -1.468", "O -0.954 2.240 1.076", "O -1.475 -0.448 0.427", "F -1.054 -0.355 -3.251", "F 0.546 4.154 0.901", "O -1.300 1.502 -1.620", "O 1.195 2.367 -0.677", "O -2.440 -1.829 -1.616", "H 2.663 -2.498 -0.258", "H 3.568 -1.766 2.623", "H -0.382 3.111 1.125", "H -0.511 -3.015 2.051", "H 0.178 -0.513 -2.232", "H -1.103 1.924 1.982", "H -1.877 -0.976 -0.328", "H -1.139 -1.120 1.100", "H 1.268 0.824 1.991", "H -2.222 1.625 -1.341", "H 1.158 -1.161 -1.067", "H -1.302 0.806 -2.374", "H 2.124 2.097 -0.590", "H 1.060 3.188 -0.070", "H -3.390 -1.703 -1.761", "H -1.987 -1.322 -2.343"], "saddle 1": ["O 0.665 -0.004 2.678", "Ga -0.016 0.615 0.874", "O 1.744 1.401 0.457", "O -0.751 1.402 -0.840", "O 0.577 -1.057 0.052", "Ga 0.927 -1.386 -1.818", "O 0.533 0.220 -2.698", "O 2.377 -2.461 -2.168", "O -0.599 -2.387 -2.272", "F 2.857 0.128 -1.221", "F 0.290 2.004 4.048", "O -2.658 -1.580 -0.803", "O -1.802 -0.253 1.248", "O -0.662 2.278 1.811", "H 0.190 -0.777 3.024", "H 2.286 0.846 -0.316", "H -0.284 0.983 -1.661", "H 0.174 -1.835 0.467", "H 1.359 0.729 -2.729", "H 3.164 -1.947 -1.928", "H -0.456 -3.340 -2.178", "H -1.703 1.250 -0.955", "H 1.703 2.330 0.182", "H 0.563 0.754 3.372", "H -3.209 -1.043 -1.392", "H -1.888 -1.895 -1.369", "H -2.491 0.363 1.547", "H -2.173 -0.757 0.440", "H -0.421 3.106 1.366", "H -0.295 2.314 2.782"], "intermediate 1": ["O -2.281 -0.945 1.933", "Ga -1.910 -0.444 0.191", "O -2.542 -1.442 -1.230", "O -2.303 1.360 -0.080", "O -0.018 -0.535 0.181", "Ga 1.359 0.797 -0.181", "O 0.052 2.321 0.115", "O 1.776 0.769 1.812", "O 2.687 -0.719 -0.511", "F 2.693 2.046 -0.497", "F 1.182 -2.649 -0.804", "O -0.229 -1.577 -2.775", "O 0.858 0.729 -2.159", "O -0.323 0.319 3.338", "H 0.219 3.070 -0.478", "H -2.808 -2.337 -0.968", "H 2.203 1.577 2.139", "H -2.709 1.519 -0.946", "H -0.929 2.049 -0.005", "H 0.963 0.611 2.392", "H 3.298 -0.853 0.231", "H 2.174 -1.603 -0.642", "H 0.310 -1.428 -0.107", "H -1.112 -1.551 -2.331", "H -3.192 -0.752 2.197", "H 0.323 -2.103 -2.142", "H 0.431 -0.147 -2.450", "H 1.597 0.900 -2.764", "H -0.692 1.151 3.671", "H -1.077 -0.131 2.869"], "saddle 2": ["O 1.054 2.107 -1.152", "Ga -0.633 1.114 -0.401", "O -1.795 2.389 -1.120", "O -0.623 -0.134 -2.055", "O 0.728 -0.064 0.414", "Ga 0.949 -1.937 0.283", "O -0.577 0.521 3.380", "O -0.347 -2.486 -0.925", "O 2.131 0.039 -2.499", "F 2.497 -2.018 -0.729", "F -1.268 -1.630 2.111", "O -2.084 -0.052 0.405", "O 1.242 -2.798 1.865", "O -0.514 2.165 1.342", "H 0.304 0.402 3.766", "H -1.978 2.198 -2.051", "H -1.138 -2.821 -0.476", "H 0.254 -0.079 -2.498", "H 0.812 2.816 -1.770", "H -0.658 -1.086 -1.722", "H 2.400 -0.712 -1.923", "H 2.747 0.050 -3.247", "H 1.430 0.401 0.891", "H -2.639 -0.509 -0.246", "H 1.617 1.468 -1.665", "H -1.769 -0.757 1.098", "H 0.422 -2.623 2.366", "H -0.803 -0.354 2.950", "H -0.536 1.571 2.164", "H -1.224 2.819 1.446"], "intermediate 2": ["O -2.051 -0.729 2.625", "Ga -1.639 -0.348 0.862", "O -2.594 -1.144 -0.509", "O -1.554 1.496 0.646", "O 0.123 -0.963 0.523", "Ga 1.812 -0.051 0.014", "O 1.587 -0.931 -1.838", "O 1.921 0.867 1.852", "O 0.745 1.571 -0.577", "F 3.366 0.788 -0.594", "F 2.713 -1.546 0.704", "O -0.967 -0.996 -2.630", "O -0.182 1.604 -3.095", "O 0.314 -0.001 3.766", "H 0.636 -1.011 -2.139", "H -3.472 -0.753 -0.631", "H 1.791 1.828 1.817", "H -1.560 1.965 1.495", "H 2.057 -0.456 -2.542", "H 1.289 0.522 2.558", "H 0.504 1.597 -1.545", "H -0.134 1.652 -0.087", "H 0.347 -1.786 0.983", "H -1.233 -1.638 -3.305", "H -2.294 -1.658 2.760", "H -1.626 -1.077 -1.882", "H -0.535 0.683 -3.077", "H 0.482 1.606 -3.801", "H 0.714 -0.758 4.221", "H -0.560 -0.333 3.425"], "saddle 3": ["O -1.888 0.793 -1.489", "Ga -1.818 -0.505 0.141", "O -1.756 0.966 1.315", "O -3.432 -1.326 -0.235", "O -0.214 -1.087 -0.609", "Ga 1.689 1.325 -0.216", "O 0.397 2.005 -1.387", "O 0.757 -0.908 -3.023", "O 0.590 1.943 1.379", "F 3.046 2.523 0.082", "F 2.191 -0.172 0.775", "O 0.776 -1.181 2.822", "O -1.602 -1.783 1.817", "O 2.610 0.468 -1.828", "H -0.998 1.292 -1.498", "H -1.994 0.707 2.218", "H 0.313 -1.057 -2.132", "H -3.801 -0.996 -1.066", "H 0.138 2.890 -1.086", "H 1.025 -1.785 -3.336", "H -0.371 1.554 1.381", "H 0.984 1.695 2.231", "H 0.379 -1.514 0.024", "H 1.322 -0.813 2.087", "H -2.580 1.468 -1.418", "H 1.294 -1.916 3.183", "H -0.700 -1.637 2.232", "H -1.647 -2.725 1.586", "H 1.962 -0.086 -2.378", "H 3.326 -0.136 -1.570"], "the products' complex": ["O -1.017 1.417 0.621", "Ga -2.247 -0.007 0.613", "O -2.007 -1.112 2.093", "O -3.999 0.570 0.547", "O -1.689 -1.020 -0.868", "Ga 2.095 -0.006 -0.568", "O 3.346 1.673 -0.527", "O 0.843 -1.596 -0.474", "O 0.713 1.247 -1.330", "F 2.637 -0.404 -2.301", "F 3.442 -0.941 0.307", "O 1.410 0.591 1.300", "O -0.832 0.091 -3.153", "O 0.549 -1.815 2.209", "H 2.897 2.500 -0.771", "H -2.362 -0.720 2.905", "H -0.119 -1.387 -0.698", "H -4.129 1.222 -0.158", "H 3.756 1.840 0.339", "H 0.799 -1.911 0.465", "H 0.230 0.867 -2.120", "H -0.011 1.439 -0.661", "H -2.207 -1.832 -0.973", "H 0.497 0.991 1.216", "H -1.396 2.257 0.918", "H 1.261 -0.221 1.844", "H -1.294 -0.335 -2.383", "H -1.480 0.696 -3.544", "H 0.746 -2.484 2.881", "H -0.431 -1.609 2.270"]}, "run_times": ["search by a learned potential (OrbMol-v2) plus a model of solvation (30 atoms): 873 s on 32 vCPUs (AMD EPYC).", "convergence of saddles, with the descents to their ends, by B3LYP-D4 in C-PCM water, in PySCF, 16 runs (30 atoms): 290 to 1,069 s each on 16 vCPUs (AMD EPYC, Intel Xeon).", "relaxation of the lowest candidates by B3LYP-D4 in C-PCM water, in PySCF, 8 runs (30 atoms): 215 to 856 s each on 16 vCPUs (AMD EPYC).", "search by a learned potential (OrbMol-v2) plus a model of solvation, 7 runs (13 to 30 atoms): 89 to 3,361 s each on 16 vCPUs (AMD EPYC).", "vibrations by B3LYP-D4 in C-PCM water, in PySCF, 9 runs (30 atoms): 795 to 1,624 s each on 32 vCPUs (AMD EPYC, Intel Xeon).", "def2-TZVPD single points in PySCF, in four functionals in SMD water, and in ωB97M-V also in C-PCM and a vacuum, 20 runs (30 atoms): 750 to 1,349 s each on 8 vCPUs (AMD EPYC, Intel Xeon).", "relaxation of the lowest candidates by B3LYP-D4 in C-PCM water, in PySCF, 2 runs (17 atoms): 190 to 328 s each on 8 vCPUs (Intel Xeon).", "vibrations by B3LYP-D4 in C-PCM water, in PySCF, 2 runs (17 atoms): 333 to 353 s each on 16 vCPUs (AMD EPYC, Intel Xeon).", "def2-TZVPD single points in PySCF, in four functionals in SMD water, and in ωB97M-V also in C-PCM and a vacuum, 7 runs (2 to 17 atoms): 11 to 477 s each on 4 vCPUs (AMD EPYC).", "relaxation of the lowest candidates by B3LYP-D4 in C-PCM water, in PySCF, 5 runs (2 to 13 atoms): 12 to 134 s each on 4 vCPUs (AMD EPYC).", "vibrations by B3LYP-D4 in C-PCM water, in PySCF, 5 runs (2 to 13 atoms): 7 to 180 s each on 4 vCPUs (AMD EPYC).", "search by a learned potential (OrbMol-v2) plus a model of solvation, 3 runs (2 to 10 atoms): 11 to 220 s each on 4 vCPUs (AMD EPYC)."]}